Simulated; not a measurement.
{"formula": "NaMgF3", "space_group": "Pnma", "property": "the elastic constants, and the bulk, shear and Young's moduli", "method": {"name": "small strains, starting from the crystal as relaxed in optB88-vdW", "program": "VASP 6.6.1", "run_in": "optB88-vdW", "as_run": ["VASP strained the relaxed crystal, in optB88-vdW."], "in_general": "The cell is strained slightly along each independent direction, its atoms are relaxed, and the elastic constants are read from the stresses, in the ground state's own method and magnetic order. The moduli are Hill's means for a dense polycrystal at 0 K. They say how a perfect crystal gives at first, and nothing of when it yields or breaks. Our DFT code, VASP or ABINIT gives the forces and stresses, and our own scripts fit the constants to them. Outside our DFT code they also relax the atoms, and they correct VASP's stress for its cutoff."}, "notes": ["VASP strained the relaxed crystal, in optB88-vdW."], "structure": {"cell": {"a": 5.524, "b": 7.685, "c": 5.361}, "sites": [["Na", "4c", 0.0508, 0.25, 0.4866], ["Mg", "4a", 0, 0, 0], ["F", "4c", 0.4686, 0.25, 0.5958], ["F", "8d", 0.2038, 0.5501, 0.7007]], "relaxed_in": "optB88-vdW", "starting_structure": "a measured one from the Crystallography Open Database"}, "values": {"bulk_modulus_in_GPa": 73, "shear_modulus_in_GPa": 44, "Young's_modulus_in_GPa": 110}, "notes_on_the_results": {"notes": ["Elastic constants in GPa (atoms relaxed under strains of about 1%, x along a and y in the plane of a and b): C₁₁ = 140, C₁₂ = 42.0, C₁₃ = 51.1, C₂₂ = 138, C₂₃ = 37.4, C₃₃ = 120, C₄₄ = 39.6, C₅₅ = 46.8, C₆₆ = 45.3.", "A polycrystal, by Hill's mean: bulk modulus 73.0 GPa, shear modulus 43.9 GPa, Young's modulus 110 GPa, Poisson's ratio 0.25."]}, "run_times": {"this_calculation": ["The learned potential PET-OMat, finite-difference Hessian to precondition DFT's relaxation, 7 runs (20 atoms): 8 to 11 s each on 4 vCPUs (AMD EPYC), summing to 66 s.", "VASP, optB88-vdW relaxation in a fixed cell for the elastic constants, 7 runs (20 atoms, 90 k-points): from 2.2 min to 3.8 min (both of those: 2 steps) on 32 vCPUs, summing to 21 min.", "Together these used 11 vCPU-hours."]}}